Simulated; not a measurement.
{"formula": "Fe3AuO", "space_group": "Cmcm", "property": "Bader charges", "method": {"name": "r²SCAN, with Bader's analysis of the density", "program": "our DFT code", "known_error": "In our tests on over 100 crystals, our DFT code's and VASP's mean charges of an element differed by 0.01 e in the median, and by about 0.3 e at most, in perchlorates, where our DFT code's match a calculation with all the electrons."}, "notes": ["Sites are numbered by element in the order of the structure's list, and are given only where an element's atoms differ by 0.05 e or more.", "A Bader charge is not an oxidation state: in a salt it's usually smaller, and in an alloy it also counts how the atoms share the space.", "Our own script averages the atoms' charges, and gives any maximum of the density on a bond between two like atoms of a non-metal or metalloid to those atoms.", "Electrons between the atoms, as in an electride, count as an atom's unless the density has a maximum there.", "The values leave out spin–orbit coupling.", "The remaining notes are on the crystal's structure and ground state.", "r²SCAN can give a metal moments that are too large, or that the real one lacks, and can choose the wrong order.", "r²SCAN puts the magnetic metals Cr, Fe and Co too low in energy beside many of their compounds, so this crystal's energy above the hull may be too high."], "caution": "The crystal's structure or ground state is in some doubt; see the notes after the results.", "values": {"mean_charges_e": {"Fe": 0.74, "Au": -0.9, "O": -1.32}, "charges_of_unlike_sites_e": {"Fe1": 0.68, "Fe2": 0.77}, "mean_basin_volumes_Å3": {"Fe": 11.0, "Au": 19.7, "O": 9.8}}, "structure": {"cell": {"a": 2.77, "b": 10.223, "c": 8.804}, "sites": [["Fe", "4c", 0, 0.0011, 0.25], ["Fe", "8f", 0, 0.3549, 0.528], ["Au", "4c", 0, 0.2677, 0.25], ["O", "4a", 0, 0, 0]], "relaxed_in": "r²SCAN", "starting_structure": "a calculated one from the Alexandria database"}, "ground_state": {"method": "r²SCAN", "program": "our DFT code", "energy_above_hull_meV_per_atom": 230, "magnetic_order": "ferromagnetic"}, "notes_on_the_results": {"notes": ["The remaining notes are on the crystal's structure and ground state.", "The crystal's relaxation began in space group C222_1 with 10 atoms in the primitive cell, and ended within 0.03 Å of the higher symmetry of space group Cmcm.", "The search of magnetic orders also led to another form, with space group Amm2 and 12.62 Å³ per atom, which is 10 meV per atom lower, and which the energy above the hull doesn't count."]}, "run_times": {"this_property": ["Our DFT code, r²SCAN single point with Bader charges (10 atoms, 800 k-points, spin-polarised): 41 s on 16 vCPUs (AMD EPYC)."]}}